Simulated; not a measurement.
{"formula": "Rb3YU2Te6", "space_group": "C2/m", "property": "effective masses", "method": {"name": "HSE06 without spin–orbit coupling or phonons, as the bare bands' conductivity masses, averaged over each edge's carriers at 300 K", "program": "dft"}, "notes": ["Coordinates of k are in the reciprocal axes of the conventional cell.", "The remaining notes are on the crystal's structure and ground state.", "A partly filled 5f shell has several states in r²SCAN, and a calculation can end in one that is up to 0.1 eV per atom above the lowest, with another gap and another ranking of the magnetic orders.", "The ground state's moments on uranium are the spins alone, without the orbital moments that spin–orbit coupling brings. The real moments on uranium, and their order, may be quite different, or they may vanish.", "The ground state's two gaps alone don't show whether spin–orbit coupling has inverted the bands.", "With spin–orbit coupling a gap in r²SCAN+rVV10 is usually too narrow, unless the bands are inverted, so it needn't be nearer the real one than the gap without.", "r²SCAN+rVV10 can choose the wrong magnetic order, or give one to a crystal that really has none."], "caution": "Some of these results are doubtful; see the notes after them.", "values": {"electron_mass_mₑ": 0.44, "electron_mass_in_the_lightest_direction_mₑ": 0.37, "electron_mass_in_the_heaviest_direction_mₑ": 0.7, "electron_density_of_states_mass_mₑ": 0.77, "effective_density_of_conduction_states_at_300_K_per_cm3": 1.7e+19, "hole_mass_mₑ": 5.1, "hole_mass_in_the_lightest_direction_mₑ": 3.4, "hole_mass_in_the_heaviest_direction_mₑ": "over 50", "hole_density_of_states_mass_mₑ": 7.6, "effective_density_of_valence_states_at_300_K_per_cm3": 5.2e+20}, "structure": {"cell": {"a": 7.936, "b": 13.744, "c": 8.845, "beta": 107.41}, "sites": [["Rb", "2a", 0, 0, 0], ["Rb", "4g", 0, 0.3312, 0], ["Y", "2d", 0, 0.5, 0.5], ["U", "4h", 0, 0.1664, 0.5], ["Te", "4i", 0.2429, 0, 0.7065], ["Te", "8j", 0.2315, 0.3369, 0.7056]], "relaxed_in": "r²SCAN+rVV10", "starting_structure": "a calculated one from the Alexandria database"}, "ground_state": {"method": "r²SCAN+rVV10", "program": "dft", "energy_above_hull_meV_per_atom": 1, "magnetic_order": "ferromagnetic", "kind_of_order_is_decided_in_this_method": false}, "notes_on_the_results": {"notes": ["Electrons at 300 K, from the DFT code's levels in HSE06, without spin–orbit coupling, which isn't set up here for magnets. The sums are on a k-mesh of 5,760 points, which is filled where there are carriers. HSE06's levels were found at 642 distinct points, and give a gap of 1.29 eV. Of the electrons, 34% lie in one valley at the zone-boundary point k = (0, 1, 0) and 66% in two valleys at the zone-boundary point k = (0.5, 0.5, −0.5), at the same level.", "Over all their valleys, the conductivity mass is 0.37 mₑ along b, 0.37 along a and 0.70 normal to the ab plane, with a harmonic mean of 0.44. The density-of-states mass is 0.77 mₑ, and so the complexity factor is 2.3, which is that mass over the conductivity mass's harmonic mean in all three directions, both unrounded, to the power 3/2. Among the calculated states within 0.1 eV of the edge and the valleys within 0.2 eV, the next band of its spin lies at least 0.23 eV higher at the same wavevector.", "HSE06 can misplace one valley against another by 0.1 eV. The assured values, the least that are left with any one moved that far, though none beyond 0.2 eV is moved towards the edge, are 0.38 mₑ for the density-of-states mass and 0.8 for the complexity factor. With such a move either way, of the farther valleys too, or with none, the conductivity mass is estimated at 0.24 to 0.37 mₑ in whichever direction is then lightest, and 0.70 to 1.57 in the heaviest.", "The electrons' edge is of the majority spin. The density-of-states mass is that of one band with both spins which would hold as many carriers. In reality an actinide's 5f bands are much changed by spin–orbit coupling and by correlation, which are left out, so the figures for an edge that is made of them are only a rough guide. The masses are averaged over any magnetic domains, with the moments held in their order, which a real crystal may have lost at 300 K.", "Holes at 300 K, from the DFT code's levels in HSE06, without spin–orbit coupling, which isn't set up here for magnets. The sums are on a k-mesh of 1,920 points, which is filled where there are carriers. HSE06's levels were found at 868 distinct points, and give a gap of 1.29 eV. The holes lie in valleys near k = (0.64, 0, −0.47).", "Over all their valleys, the conductivity mass is 3.45 mₑ along a, 3.50 along b and 150 normal to the ab plane, with a harmonic mean of 5.15. The density-of-states mass is 7.59 mₑ, and so the complexity factor is 1.8, which is that mass over the conductivity mass's harmonic mean in all three directions, both unrounded, to the power 3/2. Somewhere among the calculated states within 0.1 eV of the edge, the band meets the next of its spin.", "A mass over 50 mₑ is only rough.", "The holes' edge is of the majority spin. The density-of-states mass is that of one band with both spins which would hold as many carriers. In reality an actinide's 5f bands are much changed by spin–orbit coupling and by correlation, which are left out, so the figures for an edge that is made of them are only a rough guide. The masses are averaged over any magnetic domains, with the moments held in their order, which a real crystal may have lost at 300 K.", "Spin–orbit coupling, which is left out, takes much of r²SCAN+rVV10's gap, so the real masses may be far from these, and even several times lighter.", "Real carriers in bands so narrow often hop as small polarons, which are left out.", "The remaining notes are on the crystal's structure and ground state.", "The magnetic order is undecided, since the lowest states are too close to rank with confidence.", "The gap depends on the order: in r²SCAN+rVV10 and on the same k-points, another state, with opposed spins and no net moment, has a gap that is 0.09 eV wider.", "The magnetic order is in doubt, since the runs that ranked the orders may have filled the orbitals differently.", "In r²SCAN+rVV10, a gap as narrow as this crystal's is often half the real one, or less."], "on_the_method": {"known_error": "We have no test on magnets or on bands so narrow, and in our tests on 15 crystals without moments and with gaps over 1 eV, HSE06's electron masses were typically 10% from the measured ones, while holes' are less sure."}}, "run_times": {"this_property": ["HSE06 single point with band energies, 111 runs (12 atoms, 3×3×3 k-mesh, spin-polarised): from 21 min (bands at 1 k-point) to 1.7 h (bands at 15 k-points) on 16 vCPUs, summing to 84 h.", "HSE06 single point with band energies (12 atoms, 3×3×3 k-mesh, bands at 3 k-points, spin-polarised): 11 min on 32 vCPUs (Intel Xeon).", "PBEsol+U single point, 2 runs (12 atoms, 8 k-points, spin-polarised): 17 to 43 s each on 4 vCPUs (Intel Xeon).", "PBEsol+U search for the lowest filling of the orbitals (12 atoms, 8 k-points, spin-polarised, light settings): 47 s on 4 vCPUs (Intel Xeon).", "Together these used 1343 vCPU-hours."]}}